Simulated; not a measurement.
{"formula": "V12W3Mo", "space_group": "P4/mmm", "property": "Bader charges", "method": {"name": "r²SCAN, with Bader's analysis of the density", "program": "our DFT code", "known_error": "In our tests on over 100 crystals, our DFT code's and VASP's mean charges of an element differed by 0.01 e in the median, and by about 0.3 e at most, in perchlorates, where our DFT code's match a calculation with all the electrons."}, "notes": ["Sites are numbered by element in the order of the structure's list, and are given only where an element's atoms differ by 0.05 e or more.", "A Bader charge is not an oxidation state: in a salt it's usually smaller, and in an alloy it also counts how the atoms share the space.", "Our own script averages the atoms' charges, and gives any maximum of the density on a bond between two like atoms of a non-metal or metalloid to those atoms.", "Electrons between the atoms, as in an electride, count as an atom's unless the density has a maximum there.", "The values leave out spin–orbit coupling.", "The remaining notes are on the crystal's structure and ground state.", "r²SCAN can give a metal moments that are too large, or that the real one lacks, and can choose the wrong order."], "caution": "The crystal's structure or ground state is in some doubt; see the notes after the results.", "values": {"mean_charges_e": {"V": 0.39, "W": -1.24, "Mo": -0.92}, "charges_of_unlike_sites_e": {"V1": 0.34, "V2": 0.23, "V3": 0.32, "V4": 0.45, "V5": 0.41}, "mean_basin_volumes_Å3": {"V": 11.9, "W": 20.4, "Mo": 18.7}}, "structure": {"cell": {"a": 4.286, "c": 12.144}, "sites": [["V", "1a", 0, 0, 0], ["V", "1b", 0, 0, 0.5], ["V", "2g", 0, 0, 0.2513], ["V", "4i", 0, 0.5, 0.1259], ["V", "4i", 0, 0.5, 0.3751], ["W", "1c", 0.5, 0.5, 0], ["W", "2h", 0.5, 0.5, 0.2496], ["Mo", "1d", 0.5, 0.5, 0.5]], "relaxed_in": "r²SCAN", "starting_structure": "a calculated one from the Alexandria database"}, "ground_state": {"method": "r²SCAN", "program": "our DFT code", "energy_above_hull_meV_per_atom": 15, "magnetic_order": "ferromagnetic", "kind_of_order_is_decided_in_this_method": false}, "notes_on_the_results": {"notes": ["The remaining notes are on the crystal's structure and ground state.", "The magnetic order is undecided, since the lowest states are too close to rank with confidence."]}, "run_times": {"this_property": ["Our DFT code, r²SCAN single point with Bader charges (16 atoms, 972 k-points, spin-polarised): 92 s on 16 vCPUs (AMD EPYC)."]}}